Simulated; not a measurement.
{"formula": "MgI2", "space_group": "P-3m1", "property": "relaxed structure and ground state", "method": {"name": "revPBE+D3", "program": "dft", "in_general": "The crystal is relaxed with density functional theory in a plane-wave PAW code, using revPBE+D3, with spin. That is revPBE, a GGA functional, with the D3(BJ) correction for dispersion forces. DFT starts from a learned potential's guess (PET-MAD or PET-OMat) where that lies near the starting structure, and from the starting structure too where the guess goes far. A few collinear magnetic orders are tried wherever a moment survives, and the relaxation keeps the starting symmetry unless such an order lowers it. All this is at 0 K, for perfectly ordered crystals, without zero-point energy, spin–orbit coupling or a Hubbard U.", "caveats": ["Spin–orbit coupling, which is left out, may narrow this gap. In our tests on 207 iodides, pooled over methods from PBE and r²SCAN to hybrids and G₀W₀, it took 0.2 eV off the gap in the median, and up to 0.5."]}, "structure": {"cell": {"a": 4.1, "c": 6.749}, "sites": [["Mg", "1a", 0, 0, 0], ["I", "2d", "1/3", "2/3", 0.2495]], "relaxed_in": "revPBE+D3", "starting_structure": "a measured one from the Crystallography Open Database", "before_relaxation": {"space_group": "P-3m1", "cell": {"a": 4.154, "c": 6.862}, "sites": [["Mg", "1a", 0, 0, 0], ["I", "2d", "1/3", "2/3", 0.2424]]}}, "values": {"volume_Å3_per_atom": 32.75, "density_g_per_cm3": 4.7, "formation_energy_eV_per_atom": -1.083, "band_gap_eV": 3.58, "least_direct_gap_eV": 3.94, "magnetic_order": "none"}, "measured": ["Measured at 150 K: a = 4.154 Å and c = 6.862 Å (Brogan et al., Acta Crystallographica C, 2003; COD 2013551). The relaxed volume is 4.2% smaller. In the measured cell, the relaxed fractional coordinates put every atom within 0.05 Å of its measured place."], "notes_on_the_results": {"notes": ["Relaxed MgI₂: space group P-3m1, 3 atoms in the primitive cell, 32.75 Å³ per atom, 4.70 g/cm³", "Neighbours: Mg has 6 I at 2.90 Å [MgI₆ octahedron]. I has 3 Mg at 2.90 Å.", "The strongest bonds, judged by their lengths, form layers, and the shortest contact between those is I–I at 4.13 Å.", "Formation energy: −1.083 eV per atom, from hcp Mg (space group P6_3/mmc) and solid I₂ (space group Cmce).", "Magnetism: no moments survive from a start with parallel spins.", "Band gap (revPBE+D3): 3.58 eV, indirect, from Γ to a point near k = (0, 0.47, 0.33). The least direct gap is 3.94 eV, at Γ. Spin–orbit coupling, which is left out, may narrow this gap. In our tests on 207 iodides, pooled over methods from PBE and r²SCAN to hybrids and G₀W₀, it took 0.2 eV off the gap in the median, and up to 0.5. Here k is in the reciprocal axes of the conventional cell."]}, "run_times": {"this_calculation": ["revPBE+D3 single point (3 atoms, 144 k-points, spin-polarised): 3 s on 4 vCPUs (AMD EPYC).", "revPBE+D3 relaxation, 2 runs (3 atoms): 3 s (144 k-points, 7 steps) and 4 s (450 k-points, 4 steps) on 4 vCPUs (AMD EPYC).", "revPBE+D3 single point with band energies, 2 runs (3 atoms, 144 k-points): 3 s (bands at 83 k-points) and 3 s (bands at 54 k-points) on 4 vCPUs (AMD EPYC).", "s-dftd3, D3 dispersion energies at several volumes (3 atoms): 1 s on 4 vCPUs (AMD EPYC).", "Together these used 68 vCPU-seconds."]}}